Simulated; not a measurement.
{"formula": "CaYGaO4", "space_group": "Pnma", "property": "band gap under pressure", "method": {"name": "r²SCAN, from cells of slightly less and more volume with the shape and atoms relaxed, at 0 K", "program": "dft", "known_error": "In our tests of r²SCAN on nine mostly stiff crystals without moments, the gap's dE/d ln V was on average 1.0 eV from the measured one and its dE/dP 7 meV per GPa, though a soft crystal's error per GPa can be many times that."}, "notes": ["The remaining notes are on the crystal's structure and ground state.", "The gap in r²SCAN is typically 20 to 30% too narrow, by our tests."], "structure": {"cell": {"a": 11.355, "b": 6.56, "c": 5.284}, "sites": [["Ca", "4a", 0, 0, 0], ["Y", "4c", 0.2221, 0.25, 0.497], ["Ga", "4c", 0.4032, 0.25, 0.941], ["O", "4c", 0.0525, 0.25, 0.7068], ["O", "4c", 0.3994, 0.25, 0.2826], ["O", "8d", 0.1699, 0.5323, 0.2713]], "relaxed_in": "r²SCAN", "starting_structure": "a calculated one from the Materials Cloud three-dimensional crystals database, as copied in the data set Massive Atomic Diversity"}, "values": {"gap_slope_with_pressure_meV_per_GPa": 31.0, "gap_slope_with_log_volume_eV": -3.98, "least_direct_gap_slope_with_log_volume_eV": -4.04, "hydrostatic_bulk_modulus_GPa": 128}, "ground_state": {"method": "r²SCAN", "program": "dft", "energy_above_hull_meV_per_atom": 0, "band_gap_eV": 4.31, "magnetic_order": "none"}, "notes_on_the_results": {"notes": ["With 2% less and more volume (steps of 0.02 in ln V), and the shape and atoms relaxed, the pressure changes by +2.68 and −2.46 GPa, which is a bulk modulus of 128 GPa. Each 1% of volume changes a by 0.37%, b by 0.38% and c by 0.26%.", "The r²SCAN gap changes by +79 meV when squeezed and by −81 meV when stretched, so dE/d ln V is −3.98 eV and dE/dP is 31.0 meV per GPa.", "The least direct gap changes by +80 meV when squeezed and by −81 meV when stretched, so its dE/d ln V is −4.04 eV and its dE/dP is 31.4 meV per GPa."]}, "run_times": {"this_property": ["r²SCAN relaxation in a fixed cell, 6 runs (28 atoms, 108 k-points): from 18 s (1 step) to 26 s (5 steps) on 16 vCPUs (AMD EPYC), summing to 2.3 min.", "r²SCAN single point with band energies, 3 runs (28 atoms, 24 k-points, bands at 29 k-points): 10 to 11 s each on 16 vCPUs (AMD EPYC), summing to 31 s.", "Together these used 45 vCPU-minutes."]}}